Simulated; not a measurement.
{"formula": "Bi2Mo3O12", "space_group": "P2_1/c", "property": "point defect", "of": {"defect": "Mo vacancy", "site": ["Mo", "4e", 0.2601, 0.1321, 0.8006]}, "method": {"name": "r²SCAN supercell at one k-point, searched from several starting structures in PBEsol, corrected for its size, and set against HSE06's band edges", "program": "VASP 6.6.1, with our DFT code for the band edges and the permittivity, and pydefect 0.10.1 for the correction", "known_error": "This sort of defect wasn't checked systematically, but donors' levels deeper than 0.1 eV were 0.4 eV from measured ones on average, and anion vacancies' 0.6 eV; formation energies were 0.5 eV off for Schottky and Frenkel pairs, nearly all in halides, and a like calculation of neutral oxygen vacancies was 0.8 eV off."}, "notes": ["The remaining notes are on the crystal's structure and ground state.", "With spin–orbit coupling a gap in r²SCAN is usually too narrow, so it needn't be nearer the real one than the gap without."], "caution": "Some of these results are doubtful; see the notes after them.", "structure": {"cell": {"a": 7.709, "b": 11.463, "c": 11.951, "beta": 114.61}, "sites": [["Bi", "4e", 0.09, 0.1294, 0.4181], ["Bi", "4e", 0.2634, 0.6329, 0.7562], ["Mo", "4e", 0.0435, 0.6139, 0.4191], ["Mo", "4e", 0.2601, 0.1321, 0.8006], ["Mo", "4e", 0.4241, 0.6501, 0.1073], ["O", "4e", 0.0444, 0.2087, 0.8007], ["O", "4e", 0.0606, 0.0542, 0.2394], ["O", "4e", 0.1276, 0.2108, 0.0783], ["O", "4e", 0.1345, 0.5493, 0.5777], ["O", "4e", 0.1564, 0.0584, 0.6603], ["O", "4e", 0.2219, 0.6962, 0.1489], ["O", "4e", 0.2319, 0.7043, 0.4328], ["O", "4e", 0.2962, 0.5606, 0.9791], ["O", "4e", 0.3035, 0.0289, 0.9111], ["O", "4e", 0.3754, 0.2069, 0.4284], ["O", "4e", 0.4568, 0.0503, 0.2799], ["O", "4e", 0.4881, 0.185, 0.7973]], "relaxed_in": "r²SCAN", "starting_structure": "a calculated one from the Materials Project"}, "values": {"host_band_gap_eV": 3.68, "stable_charges": null, "transition_levels": [{"charges": "+3/+2", "above_valence_band_eV": null, "below_conduction_band_eV": null}, {"charges": "+2/+1", "above_valence_band_eV": null, "below_conduction_band_eV": null}, {"charges": "+1/0", "above_valence_band_eV": null, "below_conduction_band_eV": null}, {"charges": "0/-1", "above_valence_band_eV": null, "below_conduction_band_eV": null}, {"charges": "-1/-2", "above_valence_band_eV": 1.36, "below_conduction_band_eV": 2.32}, {"charges": "-2/-6", "above_valence_band_eV": 2.54, "below_conduction_band_eV": 1.14}], "formation_energy_with_fermi_level_at_valence_band_top_eV": {"+3": null, "+2": null, "+1": 5.1, "0": null, "-1": 7.4, "-2": 8.76, "-3": 11.37, "-4": 13.85, "-6": 18.93}, "formation_energy_with_fermi_level_in_mid_gap_eV": 5.08, "growth_for_these_energies": {"favours_the_defect": "most", "chemical_potentials_from_elements_at_0_K_eV": {"Mo": -5.02}, "in_equilibrium_with": ["O₂ gas at 1000 K and 1 bar", "solid Bi₂Mo₂O₉ from the Materials Project"]}, "opposite_growth": {"chemical_potentials_from_elements_at_0_K_eV": {"Mo": -3.55}, "in_equilibrium_with": ["solid Bi₂Mo₂O₉ from the Materials Project", "solid Mo₄O₁₁ from OQMD"], "adds_to_formation_energy_eV": 1.47}, "unpaired_electrons": {"+3": 1, "+2": 0, "+1": 1, "0": 0, "-1": 1, "-2": 2, "-6": null}}, "ground_state": {"method": "r²SCAN", "program": "our DFT code", "energy_above_hull_meV_per_atom": 0, "magnetic_order": "none"}, "notes_on_the_results": {"notes": ["Charges from +4 to −6 were calculated, in a supercell of 136 atoms whose images lie 12.0 Å apart. There, at one mean-value k-point, away from Γ, VASP relaxed 81 defect structures with PBEsol, and then, with r²SCAN, the best at each charge that the defect held. A relaxation stops, often at its first step in the second functional, once it is predicted to gain under 4 meV more in the first or 8 meV in the second, and that gain is counted. One that runs out of steps may have up to 50 meV left. The size correction (after Kumagai and Oba) uses a static permittivity of 18 to 37 by axis. Of three sites it is on the one that is lowest at a charge of −6, by 0.22 and 0.43 eV in PBEsol. Its other charges were started only there, and on another site its levels may differ.", "Aligned by the mean electrostatic potential, HSE06's valence-band top lies 0.47 eV below r²SCAN's, and its conduction-band bottom 0.30 eV above r²SCAN's, whose gap is 2.91 eV with the supercell's settings. These values leave out spin–orbit coupling, which narrows the ground state's gap by 0.17 eV. Unless it is said below, a deep level stays put while those edges move, so its depth changes by that edge's shift.", "At a charge of −6, its 4 nearest O (at first 1.70 to 1.88 Å away) move by up to 0.8 Å outwards. At a charge of −2, with two unpaired electrons and 94% of the atoms' spin on two O, one O atom nearby moves 1.6 Å, into the empty site, and then has 1 O at 1.22 Å. At a charge of −1, with one unpaired electron and 86% of the atoms' spin on two O, one O atom nearby moves 1.8 Å, into the empty site, and then has 2 O at 1.29 to 1.43 Å. At a charge of +1, with one unpaired electron and 93% of the atoms' spin on four O, one O atom nearby moves 2.3 Å, into the empty site, and then has 2 O at 1.31 to 1.50 Å, while one other O atom moves 2.0 Å towards the site, and 4 atoms have between them formed 3 O–O bonds of 1.31 to 1.50 Å. At a charge of +2, one O atom nearby moves 1.9 Å, into the empty site, and then has 1 O at 1.28 Å, while one other O atom moves 1.4 Å, and 4 atoms have between them formed 2 O–O bonds of 1.28 Å.", "At a charge of −4 it or the atoms near it can rearrange, but the best such structure that was found seems to miss being stable by 0.01 eV (which isn't settled) where it comes nearest: one O atom nearby moves 2.9 Å, into the empty site, and then has 1 O at 1.46 Å.", "The following capture's numbers are only for information, and aren't settled, since the energy of one of its two charges isn't. At a charge of +1 the defect can capture an electron from the conduction-band bottom, which frees 2.23 eV. The atoms then rearrange, by 11.6 amu^½ Å in mass-weighted distance, and give 1.13 eV to phonons, so the emission peaks at 1.10 eV. Of that relaxation, 0.24 eV is the correction for the cell's size, mostly for the ions' polarisation beyond it. The motion and its forces are only those within the cell. An atom moves by 1.5 Å or more, so that distance is too long if a like site lies nearer. By the forces that set off that motion, the phonons' mean energy is 69 meV, and so the Huang–Rhys factor is 16. That makes the band 0.65 eV wide at half its height in the cold, and 0.70 eV at 300 K. The two states' parabolas cross 0.27 eV up, which is the classical barrier to capture without light. Any error in HSE06's gap passes into these energies. This capture is at the level (+1/0), 1.45 eV above the valence-band top and 2.23 eV below the conduction-band bottom. That isn't among the levels above, since the state at a charge of 0 seems to miss being stable by 0.31 eV (which isn't settled) where it comes nearest. In that state, one O atom nearby moves 1.7 Å, into the empty site, and then has 2 O at 1.27 to 1.35 Å.", "At a charge of −4 or above, the vacancy's holes can bond the anions around it in many ways. So further starting structures brought those anions together, or moved one towards the empty site. The most promising new structures, if any, were also relaxed in r²SCAN, and count where it finds them clearly lower. A still lower one isn't ruled out. At a charge of −6 the correction for the cell's size is 2.7 eV. It takes the charge as a point, and hasn't been tested here at so high a charge, so what rests on that state is less sure than usual.", "This method gives each carrier all of its band edge's move from r²SCAN to HSE06, or none of it, though a carrier may really take a part. Carriers that several atoms near the defect share are given none, which may leave the calculated state too low at a charge of +4, +3, +2, +1 and 0. Carriers in a wide orbital are given all of it, which raises the calculated state by 1.9 eV at a charge of +4, and may be too much. So the energy at a charge of +4, +3, +2 or 0 turns on that, and isn't settled. That leaves the list of stable charges and the levels (+3/+2) and (+2/+1) unsettled.", "The closed shell at a charge of 0 came out unstable beside a stable open one, from whose structure it wasn't started. So a lower form or spin of it may have been missed, and its energy and levels aren't settled.", "These numbers aren't settled, and are only for information. The charges that came out stable are +3, +2, +1, −1, −2 and −6. With the Fermi level at the valence-band top, the formation energy came out at 5.53 eV at a charge of +4, 4.26 eV at +3, 4.30 eV at +2 and 6.56 eV at 0. Counted from the valence-band top, the runs put the level (+3/+2) at 0.04 eV, the level (+2/+1) at 0.80 eV and the level (+1/−1) at 1.15 eV.", "O₂ is taken as no richer than at 1000 K and 1 bar, and all else is at 0 K. With the Fermi level near enough to the conduction-band bottom its energy is below zero, so it would form until it had pushed the Fermi level back.", "The size correction reaches 2.7 eV, so the energy at a charge of −6 is less sure. Its structure at a charge of +3 isn't described here, and may differ by bonds that are broken or made. Each charge's spin was chosen at a k-point that splits degenerate levels, and in PBEsol unless another came close there, so a higher one may be the true one. Only the nearest neighbours are listed, so longer bonds may be left out. In such a compound of Bi and Mo, HSE06's gap may be too wide as well as too narrow, and the levels' depths err with it. The edges' error also passes into the formation energies of charged states, and of those with a shallow or localised carrier.", "Another form of this crystal is 1 meV per atom lower, so this one may be unstable to a distortion that this supercell can't hold.", "Separate calculations, on this crystal or similar ones, suggest that, at a charge of −5 or −6, the vacancy may have a lower structure than this search found, in which an atom of another element has left its own site for the empty one. So the values that this is estimated to change most aren't given, and others may be off by some tenths of an eV. The other values and notes are for the structures that were found, which may persist behind a barrier that wasn't calculated.", "The remaining notes are on the crystal's structure and ground state.", "The ground state's band edges weren't searched for again with spin–orbit coupling, so its gap with that may be too wide.", "Without spin–orbit coupling, a wide gap in r²SCAN of an oxide of Bi is typically within about 10% of the measured edge of absorption."]}, "run_times": {"this_property": ["Our DFT code, r²SCAN single point (68 atoms, 12 k-points): 19 s on 16 vCPUs (AMD EPYC).", "Our DFT code, HSE06 single point with band energies (68 atoms, 6 k-points, bands at 3 k-points): 7.0 min on 32 vCPUs (AMD EPYC).", "Our DFT code, r²SCAN single point with band energies (68 atoms, 24 k-points, bands at 4 k-points): 31 s on 16 vCPUs (AMD EPYC).", "Our DFT code, r²SCAN DFPT Γ-point phonons, permittivity and Born charges with their ground state (68 atoms, 20 k-points, further k-points of its own for the field's response): 13 min on 16 vCPUs (AMD EPYC).", "pydefect, finite-size charge corrections, 95 runs: 2 to 9 s each on 4 vCPUs, summing to 5.0 min.", "Its runs, timed or not, include those on the perfect crystal, and any on an element, but not those behind its hull of competing phases."]}}